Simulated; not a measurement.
{"fragment": "CH3CCH", "formula": "C3H4", "covered_by": "Al(CH3)*, 5 in the cell, or 5.3 a nm²", "face": "NiAl(110)", "about": "Part of a network of reactions for the thermal atomic layer deposition of NiAl on itself. The slab was cut from the crystal at rev-vdW-DF2's lattice (a = 2.881 Å), and is 6.2 Å thick, with its lowest 50% of atoms held and Al and Ni outermost. In rev-vdW-DF2 it had the lowest surface energy of 8 endings of 5 low-index faces that aren't polar, each in its smallest cell, at chemical potentials midway between those of the film's equilibria with its two neighbouring solids. In rev-vdW-DF2's tests of this slab with Cl, CO and an adatom, a finer k-mesh than the energies' moved an energy of adsorption by up to 0.02 eV (1.2%), a wider cell (where the site was the same) by 0.01 eV (1.1%), and more held layers by 0.04 eV (2.9%), where the percentages are of those energies' mean size.", "method": "Plane-wave PAW DFT in our DFT code. rev-vdW-DF2 made the structures and vibrations, from starts that learned potentials proposed, and r²SCAN+rVV10, optB88-vdW and RPBE are single points on those structures. optB88-vdW is close kin to rev-vdW-DF2, so their agreement shows little. RPBE has no dispersion, so it binds large fragments too weakly, to the slab and to each other. A star marks what is adsorbed. Energies are electronic, with no zero-point energy unless they say so. PET-MAD ran with D3 dispersion. The slab is Al32Ni32, with its lowest 32 atoms held, in a cell of 0.94 nm² by 22.5 Å, with a dipole correction. Its k-mesh is 2×2 shifted for structures and 3×3 for energies, which are extrapolated from a Gaussian smearing of 0.2 eV. Each energy had a search for lower electronic states. rev-vdW-DF2's also tested for a magnet, and the other methods have spin only where it found one. In a bond or a structure the slab's atoms are marked (s) and the layer's (l), and z is from the slab's highest atom under the layer alone. Atoms count as bonded within 1.22 times the sum of their covalent radii plus 0.1 Å, and hollows of different stacking aren't told apart. Wavenumbers are with the slab held still, so by the reduced mass the stretch of a bond to one of its atoms is too low, by up to about half where that atom is much the lighter. The layer is held still too, so the stretch of a heavy atom's bond to one of its light atoms can be several times too low. The layer's copies are spectators, and whatever the equation names is added to them. Every structure has that same count, which stay whole on the slab but are arranged anew, and its energy is taken against the layer alone, as its own search arranged it, which needn't be the lowest way. What is added can squeeze the spectators into the rest of a small cell, which can cost more than on a wide face at this coverage. Only a metal atom that is added, bare or in a complex, may bond to spectators, and not if one of its ligands is their like. Any other bond to one counts as another species, and so as another step. Whether such a layer would form, or last at a process's temperature, isn't tested here.", "the_layer_alone_in_rev-vdW-DF2": {"copies_by_their_bonds": {"Al to 2 Al and 2 Ni": 5}, "contacts_of_bonding_length_between_copies": {"Al–Al": 2}}, "known_errors": ["Against 9 binding energies of H, O and small molecules on Ru, Rh and Ir, derived from measurements, the mean absolute error was 0.33 eV (29% of the mean size) in rev-vdW-DF2, 0.49 (43%) in r²SCAN+rVV10, 0.33 (29%) in optB88-vdW and 0.29 (25%) in RPBE. In rev-vdW-DF2, all of them were too strong. RPBE's error is mostly that of NH₃ and two alkanes, which it binds too weakly or not at all. In rev-vdW-DF2, 7 differences between them of over 0.2 eV (0.61 on average) were 25% off, and 100% had the right sign. So rev-vdW-DF2 missed our pass mark (0.2 eV and 25%, with differences under 50% off and 85% right in sign). Trends between faces are barely tested. No measured case had a halogen, a precursor or a large ligand, or was on Mo or a compound.", "That check is of clean faces. Among spectators only two values were checked, water's binding among O on Ru and CO's barrier to burning among O on Rh (with 0.44 of a layer, against the measured 0.5), and the mean absolute error was 0.18 eV (20% of the mean size) in rev-vdW-DF2, 0.33 (37%) in r²SCAN+rVV10, 0.18 (21%) in optB88-vdW and 0.27 (30%) in RPBE. These are too few for a pass.", "A lower arrangement may exist. A fragment that is no step's reactant has seldom had such a start.", "Of 161 random states and tops on covered faces, a search twice as long from another seed found one lower by over 0.1 eV for 29 (18%), by 1.12 eV at most, and only a higher one for 25. It found one for 1 of the 2 that had none.", "In 14 random cases with no spin in the narrower cells, VASP's r²SCAN+rVV10 gave the saddles' heights over their two ends within 0.008 eV of this program's on average (1.0% of their mean size), and 0.04 eV at worst."], "search": "The learned potential PET-MAD relaxed 72 starts, and then 32 changes to the lowest. Some were set aside, as it bonded to a spectator (17 starts). Another learned potential relaxed the lowest again. DFT relaxed 5 of the proposed structures.", "reaction": "CH3CCH(g) → CH3CCH*", "its_energy_eV": {"covered": {"rev-vdW-DF2": -1.77, "r²SCAN+rVV10": -1.95, "optB88-vdW": -1.76, "RPBE": -0.53, "range": "1.42 eV, 95% of their mean size (0.19 eV without RPBE)", "signs": "agree"}, "clean": {"rev-vdW-DF2": -2.01, "r²SCAN+rVV10": -2.29, "optB88-vdW": -1.94, "RPBE": -1.13}}, "rise_from_the_clean_face_eV": {"rev-vdW-DF2": 0.23, "r²SCAN+rVV10": 0.34, "optB88-vdW": 0.17, "RPBE": 0.6, "range": "0.43 eV, 128% of their mean size (0.17 eV without RPBE)", "signs": "agree"}, "in_rev-vdW-DF2": {"bonded": "C to 1 Al and 2 Ni (×2)", "bonded_on_the_clean_face": "C to 1 Al and 2 Ni (×2)", "bonds_to_the_slab_Å": {"C1–Al(s)": [2.01], "C1–Ni(s)": [2.09, 2.09], "C3–Al(s)": [2.02], "C3–Ni(s)": [2.14, 2.14]}, "own_bonds_Å": {"C1–H2": 1.11, "C1–C3": 1.41, "C3–C4": 1.52, "C4–H5": 1.1, "C4–H6": 1.1, "C4–H7": 1.1}, "bader_charge_e": -1.55, "bader_charges_e": {"C1": -0.81, "H2": -0.0, "C3": -0.74, "C4": 0.02, "H5": 0.0, "H6": 0.0, "H7": -0.0}, "work_function_eV": {"the_layer_alone": 4.17, "with_it": 3.96}, "wavenumbers_cm-1": "115 167 197 274 328 376 397 577 864 927 976 1004 1155 1278 1339 1415 1428 2853 2918 2975 3002", "to_the_nearest_spectators_Å": ["H7–Al(l) 3.28", "H7–Al(l) 3.29", "C1–Al(l) 3.51"], "structure_Å": "C1 0.00 0.00 1.31; H2 -0.42 0.29 2.29; C3 1.15 -0.81 1.37; C4 1.69 -1.19 2.75; H5 0.92 -1.74 3.32; H6 1.95 -0.29 3.32; H7 2.58 -1.83 2.70; Al(s) -1.13 0.80 -0.16; Ni(s) 1.50 0.94 0.20; Ni(s) -0.38 -1.73 0.20; Al(s) 2.26 -1.60 -0.13; Al(l) 2.39 -4.95 1.70; Al(l) 5.46 -0.60 1.70; Al(l) 2.48 2.45 1.78"}, "run_times": ["a search for a fragment's layers with the learned potential PET-MAD (119 atoms): 1,716 s on 16 vCPUs (AMD EPYC).", "anneals by molecular dynamics, and relaxations with a learned potential, and not DFT (89 atoms): 105 s on one shared H100.", "relaxations with a learned potential, and not DFT, 2 runs (89 to 96 atoms): 1 s each on one shared H100.", "rev-vdW-DF2 relaxation of a slab in our DFT code, 10 runs (89 to 96 atoms): 85 to 272 s each on 16 vCPUs (AMD EPYC, Intel Xeon).", "rev-vdW-DF2 single point on a slab in our DFT code, with a search for lower electronic states, 5 runs (89 to 96 atoms): 101 to 406 s each on 16 vCPUs (AMD EPYC, Intel Xeon).", "a search for a fragment's poses with the learned potential PET-MAD (71 atoms): 224 s on 16 vCPUs (AMD EPYC).", "a search for a fragment's poses among spectators with the learned potential PET-MAD (96 atoms): 447 s on 16 vCPUs (AMD EPYC).", "r²SCAN+rVV10 single point on a slab in our DFT code, with a search for lower electronic states, 2 runs (89 to 96 atoms): 113 to 343 s each on 16 vCPUs (AMD EPYC, Intel Xeon).", "optB88-vdW single point on a slab in our DFT code, with a search for lower electronic states, 2 runs (89 to 96 atoms): 43 to 83 s each on 16 vCPUs (Intel Xeon).", "RPBE single point on a slab in our DFT code, with a search for lower electronic states, 2 runs (89 to 96 atoms): 25 to 54 s each on 16 vCPUs (AMD EPYC, Intel Xeon).", "rev-vdW-DF2 force constants of an adsorbate by finite differences in our DFT code, 2 runs (96 atoms): 493 to 764 s each on 16 vCPUs (AMD EPYC, Intel Xeon)."]}